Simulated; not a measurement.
{"formula": "Ni3Al", "space_group": "P6_3/mmc", "property": "magnetic ground state among collinear orders", "method": {"name": "r²SCAN", "program": "dft", "known_error": "On metals of V to Ni other than oxides and halides in our tests, it told rightly whether a magnet has a net moment or is an antiferromagnet in 82 of 96, made strong magnets' net moments 14% too large on average, and gave moments to 13 of 22 that have no magnetic order. Its competing phases and elements may have used any of our builds. Put on one zero, their energies agreed within 0.13 meV per atom in nine of ten, but about one magnetic run in fifty ended in another state."}, "notes": ["The moments are spins alone, and a site's is that within a sphere whose radius is about 0.4 of its atom's shortest bond.", "Plain r²SCAN's moments in the antiferromagnetic metals that we tested were about right where the measured ones are large, but 1 to 2 μB too high where those are about 2 μB or less. Plain r²SCAN also gives moments, small or large, to many metals that have no magnetic order."], "caution": "Some of these results are doubtful; see the notes after them.", "structure": {"cell": {"a": 5.023, "c": 4.026}, "sites": [["Ni", "6h", 0.8356, 0.6712, 0.25], ["Al", "2c", "1/3", "2/3", 0.25]], "relaxed_in": "r²SCAN", "starting_structure": "a calculated one from the Alexandria database"}, "values": {"magnetic_order": "antiferromagnetic", "kind_of_order_is_decided_in_this_method": false, "net_moment_μB_per_formula_unit": 0.0, "site_moments_μB": {"Ni": [0.38, -0.38, 0.33, -0.33]}, "list_of_orders": [{"order": "the ground state's order (spins opposed in none of the Ni–Ni pairs at 2.47 Å and 2/3 at 2.54 Å)", "energy_meV_per_magnetic_atom": -0.1}, {"order": "parallel spins", "energy_meV_per_magnetic_atom": 0}, {"order": "spins opposed in 1/3 of the Ni–Ni pairs at 2.47 Å and none at 2.54 Å (0.2 μB on Ni)", "energy_meV_per_magnetic_atom": 12.3}, {"order": "no moments", "energy_meV_per_magnetic_atom": 15.1}]}, "measured": ["Measured on Ni3Al (Pm-3m): saturation moment per atom 0.0563 μB (magnetization measurement)."], "ground_state": {"method": "r²SCAN", "program": "dft", "energy_above_hull_meV_per_atom": 19}, "notes_on_the_results": {"notes": ["By their coarse meshes of k-points, the list's energies can be several meV off.", "The crystal lies 19 meV per atom above another structure of this formula, one from the Materials Project in space group Pm-3m.", "The magnetic order is undecided, since the lowest states are too close to rank with confidence. One of them has a net moment of 0.8 μB per formula unit, and the values are for another. Spins are parallel out to 2.47 Å, and opposed in 2/3 of the Ni–Ni pairs at 2.55 Å and in none at 3.50 Å. DFT often gives a metal weak moments that the real one lacks, so this one's may not be real.", "This is the lowest state found from 13 collinear starts. The list's distances and energies, per Ni, are from rougher runs with fewer k-points, on the structure relaxed from parallel spins. With the two compared states relaxed and with the full k-points, this state lies 0.5 meV per Ni below parallel spins.", "In its magnetic order, a distortion strains the crystal by up to 0.3%, which is averaged out in the structure that is given."]}}